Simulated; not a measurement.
{"formula": "BaAl2Ge2O8", "space_group": "C2/c", "property": "Bader charges", "method": {"name": "r²SCAN, with Bader's analysis of the density", "program": "our DFT code", "known_error": "In our tests on over 100 crystals, our DFT code's and VASP's mean charges of an element differed by 0.01 e in the median, and by about 0.3 e at most, in perchlorates, where our DFT code's match a calculation with all the electrons."}, "notes": ["A Bader charge is not an oxidation state: in a salt it's usually smaller, and in an alloy it also counts how the atoms share the space.", "Our own script averages the atoms' charges, and gives any maximum of the density on a bond between two like atoms of a non-metal or metalloid to those atoms.", "The remaining notes are on the crystal's structure and ground state.", "A real form can lie above another if it is made at high pressure or temperature. DFT can also misrank two forms, as r²SCAN puts rutile above anatase, and hcp Co above bcc.", "The gap in r²SCAN is typically 20 to 30% too narrow, by our tests."], "structure": {"cell": {"a": 13.64, "b": 13.405, "c": 8.829, "beta": 100.95}, "sites": [["Ba", "8f", 0.1843, 0.2497, 0.2112], ["Al", "8f", 0.0769, 0.1308, 0.5255], ["Al", "8f", 0.1367, 0.4305, 0.8914], ["Ge", "8f", 0.0769, 0.3677, 0.5228], ["Ge", "8f", 0.1389, 0.0693, 0.8946], ["O", "8f", 0.0518, 0.3742, 0.9916], ["O", "8f", 0.0524, 0.1238, 0.9919], ["O", "8f", 0.1053, 0.2489, 0.4606], ["O", "8f", 0.1226, 0.4408, 0.3889], ["O", "8f", 0.1267, 0.059, 0.3921], ["O", "8f", 0.142, 0.1192, 0.7142], ["O", "8f", 0.1425, 0.3809, 0.7107], ["O", "8f", 0.249, 0.3826, 0.9987]], "relaxed_in": "r²SCAN", "starting_structure": "a measured one from the Crystallography Open Database"}, "values": {"mean_charges_e": {"Ba": 1.7, "Al": 2.57, "Ge": 2.52, "O": -1.49}, "mean_basin_volumes_Å3": {"Ba": 26.0, "Al": 3.6, "Ge": 8.0, "O": 18.6}}, "ground_state": {"method": "r²SCAN", "program": "our DFT code", "energy_above_hull_meV_per_atom": 8, "magnetic_order": "none"}, "notes_on_the_results": {"notes": ["The remaining notes are on the crystal's structure and ground state.", "The crystal lies 8 meV per atom above another structure of this formula, one built by analogy with a form of BaAl₂Si₂O₈, in space group P2_1/c."]}, "run_times": {"this_property": ["Our DFT code, r²SCAN single point with Bader charges (52 atoms, 54 k-points): 32 s on 16 vCPUs (AMD EPYC)."]}}